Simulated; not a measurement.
{"layers_of": "dmpd", "formula": "C7H11", "series": "Only the coverage changes.", "abbreviations": {"dmpd": "2,4-dimethylpentadienyl, C7H11"}, "face": "Ru(0001)", "about": "Part of a network of reactions for the thermal atomic layer deposition of Ru on itself. The slab was cut from the crystal at rev-vdW-DF2's lattice (a = 2.711, c = 4.276 Å), and is 6.4 Å thick, with its lowest 50% of atoms held. In rev-vdW-DF2's tests of this slab with Cl, CO and an adatom, a finer k-mesh than the energies' moved an energy of adsorption by up to 0.01 eV (0.5%), a wider cell (where the site was the same) by 0.01 eV (0.6%), and more held layers by 0.07 eV (3.3%), where the percentages are of those energies' mean size.", "method": "Plane-wave PAW DFT in our DFT code. rev-vdW-DF2 made the structures and vibrations, from starts that learned potentials proposed, and r²SCAN+rVV10, optB88-vdW and RPBE are single points on those structures. optB88-vdW is close kin to rev-vdW-DF2, so their agreement shows little. RPBE has no dispersion, so it binds large fragments too weakly, to the slab and to each other. A star marks what is adsorbed. Energies are electronic, with no zero-point energy unless they say so. PET-MAD ran with D3 dispersion. The slab is Ru64, with its lowest 32 atoms held, in a cell of 1.02 nm² by 27.5 Å, with a dipole correction. Its k-mesh is 2×2 shifted for structures and 3×3 shifted for energies, which are extrapolated from a Gaussian smearing of 0.2 eV. Each energy had a search for lower electronic states. rev-vdW-DF2's also tested for a magnet, and the other methods have spin only where it found one. Each layer is the lowest that was found with every copy whole and touching the slab, and with no atom of the slab over about 1.8 Å from its site. It has to repeat with the cell, so an order that doesn't fit is missed. Copies may not come within bonding distance, of about 1.25 single bonds, except by metal, Si or B atoms, or as bare P. Nothing here tests a layer against breaking up, or against a compound of the film. The cell holds only a few copies, and some counts can't pack evenly in it. So where the binding jumps, and by how much, depends on the cell as well as on the ligand. ", "known_errors": ["Against 9 binding energies of H, O and small molecules on Ru, Rh and Ir, derived from measurements, the mean absolute error was 0.33 eV (29% of the mean size) in rev-vdW-DF2, 0.49 (43%) in r²SCAN+rVV10, 0.33 (29%) in optB88-vdW and 0.29 (25%) in RPBE. In rev-vdW-DF2, all of them were too strong. RPBE's error is mostly that of NH₃ and two alkanes, which it binds too weakly or not at all. In rev-vdW-DF2, 7 differences between them of over 0.2 eV (0.61 on average) were 25% off, and 100% had the right sign. So rev-vdW-DF2 missed our pass mark (0.2 eV and 25%, with differences under 50% off and 85% right in sign). Trends between faces are barely tested. No measured case had a halogen, a precursor or a large ligand, or was on Mo or a compound.", "Against the 7 densest layers seen in vacuum on Ru and Rh, the mean absolute error was 0.10 of a layer (17% of the mean size) in rev-vdW-DF2, 0.14 (23%) in r²SCAN+rVV10, 0.10 (17%) in optB88-vdW and 0.08 (14%) in RPBE. Ours end where one more molecule binds by under 30 kT, partly at assumed temperatures, and Cl's and Br's were 56% and 31% too dense in rev-vdW-DF2, though slow sticking may limit the measured ones. Against 2 measured falls of binding with coverage on Ru, the mean absolute error was 0.18 eV (41% of the mean size) in rev-vdW-DF2, 0.15 (34%) in r²SCAN+rVV10, 0.18 (40%) in optB88-vdW and 0.07 (16%) in RPBE. So rev-vdW-DF2 met our pass mark (20% in the layers, and 0.2 eV and 50% in the falls). No measured case was of a large ligand, or on Mo or a compound.", "For 42 random fragments and faces, a search twice as long from another seed differed by 0.010 eV a copy on average over 216 counts (4% of their mean change with coverage), and 0.24 at worst, where no atom of the slab had moved by over 0.8 Å. Where one had, it was 0.037 eV a copy on average over 69 counts (11% of their mean change with coverage), and 0.23 at worst.", "In 54 random cases with no spin in the narrower cells, VASP's r²SCAN+rVV10 gave the changes in a copy's mean energy with coverage within 0.011 eV of this program's on average (2.4% of their mean size), and 0.05 eV at worst."], "search": "At each count the learned potential PET-MAD began 80 to 112 relaxations, of ordered and random arrangements and of changes to the lowest. Another learned potential also ranked the lowest, with short anneals. DFT relaxed up to 5 of each count, and a lower one may exist.", "reaction": "7 CH4(g) → dmpd* + 8.5 H2(g)", "how_to_read": "A further copy's energy is the mean for those added since the row before. Structures have z from the clean slab's highest atom, and leave out H. Distances between copies leave out H.", "clean_face_in_rev-vdW-DF2": {"sides_Å": [[10.84, 0.0], [-5.42, 9.39]], "repeats_of_its_smallest_cell": 16, "work_function_eV": 5.3, "highest_atoms_Å": "Ru 0.01 1.56 -2.06; Ru -1.35 3.91 -2.06; Ru -2.70 6.26 -2.06; Ru -4.06 8.60 -2.06; Ru 2.72 1.56 -2.06; Ru 1.36 3.91 -2.06; Ru 0.01 6.26 -2.06; Ru -1.35 8.60 -2.06; Ru 5.43 1.56 -2.06; Ru 4.07 3.91 -2.06; Ru 2.72 6.26 -2.06; Ru 1.36 8.60 -2.06; Ru 8.14 1.56 -2.06; Ru 6.78 3.91 -2.06; Ru 5.43 6.26 -2.06; Ru 4.07 8.60 -2.06; Ru 1.36 0.78 0.00; Ru 0.00 3.13 0.00; Ru -1.35 5.48 0.00; Ru -2.71 7.82 0.00; Ru 4.07 0.78 0.00; Ru 2.71 3.13 0.00; Ru 1.36 5.48 0.00; Ru 0.00 7.82 0.00; Ru 6.78 0.78 0.00; Ru 5.42 3.13 0.00; Ru 4.07 5.48 0.00; Ru 2.71 7.82 0.00; Ru 9.49 0.78 0.00; Ru 8.13 3.13 0.00; Ru 6.78 5.48 0.00; Ru 5.42 7.82 0.00"}, "layers": [{"copies": 1, "per_nm²": 1.0, "each_further_copy_eV": {"rev-vdW-DF2": 3.94, "r²SCAN+rVV10": 4.3, "optB88-vdW": 4.18, "RPBE": 6.97, "range": "3.03 eV, 63% of their mean size (0.36 eV without RPBE)", "signs": "agree"}, "in_rev-vdW-DF2": {"copies_by_their_bonds": {"C to 1 Ru (×3); C to 3 Ru (×2); H to 1 Ru": 1}, "bonds_to_the_slab_Å": {"C–Ru": "2.13 to 2.53", "H–Ru": "2.00"}, "mean_bader_charge_e": -0.61, "work_function_eV": 4.07, "largest_move_of_a_slab_atom_Å": 0.11, "structure_Å": "C 1.25 11.58 1.81; C 1.10 10.18 2.19; C 2.14 9.53 3.07; C -0.19 9.51 2.01; C -1.49 10.11 2.22; C -2.66 9.33 1.78; C -1.76 11.24 3.19"}}, {"copies": 2, "per_nm²": 2.0, "each_further_copy_eV": {"rev-vdW-DF2": 4.81, "r²SCAN+rVV10": 5.28, "optB88-vdW": 4.97, "RPBE": 8.09, "range": "3.28 eV, 57% of their mean size (0.47 eV without RPBE)", "signs": "agree"}, "mean_of_all_copies_eV": {"rev-vdW-DF2": 4.38, "r²SCAN+rVV10": 4.79, "optB88-vdW": 4.57, "RPBE": 7.53}, "in_rev-vdW-DF2": {"copies_by_their_bonds": {"C to 1 Ru (×2); C to 2 Ru; C to 3 Ru (×2); H to 1 Ru": 1, "C to 1 Ru (×3); C to 2 Ru; C to 3 Ru; H to 1 Ru (×2)": 1}, "bonds_to_the_slab_Å": {"C–Ru": "2.14 to 2.54", "H–Ru": "1.90 to 1.95"}, "to_the_nearest_other_copy_Å": "3.37", "mean_bader_charge_e": -0.72, "work_function_eV": 3.45, "largest_move_of_a_slab_atom_Å": 0.13, "structure_Å": "C 2.87 4.55 1.78; C 4.11 5.20 2.20; C 3.96 6.23 3.29; C 5.40 4.51 1.98; C 5.60 3.09 2.26; C 6.85 2.48 1.80; C 4.87 2.43 3.40; C -0.58 -0.23 1.89; C 0.48 0.69 2.28; C 0.07 1.92 3.04; C 1.86 0.38 2.22; C 2.57 -0.94 2.16; C 3.95 -0.76 1.70; C 2.33 -1.93 3.27"}}, {"copies": 3, "per_nm²": 2.9, "each_further_copy_eV": {"rev-vdW-DF2": 6.83, "r²SCAN+rVV10": 7.29, "optB88-vdW": 6.96, "RPBE": 10.69, "range": "3.86 eV, 49% of their mean size (0.46 eV without RPBE)", "signs": "agree"}, "mean_of_all_copies_eV": {"rev-vdW-DF2": 5.19, "r²SCAN+rVV10": 5.62, "optB88-vdW": 5.37, "RPBE": 8.58}, "in_rev-vdW-DF2": {"copies_by_their_bonds": {"C to 1 Ru (×3); C to 2 Ru; C to 3 Ru; H to 1 Ru (×2)": 3}, "bonds_to_the_slab_Å": {"C–Ru": "2.16 to 2.50", "H–Ru": "1.89 to 1.97"}, "to_the_nearest_other_copy_Å": "3.21", "mean_bader_charge_e": -0.74, "work_function_eV": 2.98, "largest_move_of_a_slab_atom_Å": 0.17, "structure_Å": "C -0.92 7.08 2.01; C 0.32 7.76 2.26; C 0.44 8.72 3.42; C 1.52 7.01 1.86; C 1.70 5.65 2.28; C 2.91 5.00 1.82; C 0.96 5.11 3.49; C -4.34 7.41 2.04; C -5.56 8.15 2.27; C -6.46 7.78 3.42; C -5.50 9.56 1.86; C -4.42 10.39 2.30; C -4.45 11.76 1.82; C -3.59 10.02 3.52; C 7.91 4.29 2.01; C 7.88 2.87 2.26; C 8.65 2.29 3.41; C 6.64 2.20 1.85; C 5.37 2.72 2.28; C 4.20 2.00 1.83; C 5.27 3.63 3.49"}}, {"copies": 4, "per_nm²": 3.9, "each_further_copy_eV": {"rev-vdW-DF2": 7.25, "r²SCAN+rVV10": 8.13, "optB88-vdW": 6.78, "RPBE": 8.93, "range": "2.15 eV, 28% of their mean size (1.35 eV without RPBE)", "signs": "agree"}, "mean_of_all_copies_eV": {"rev-vdW-DF2": 5.71, "r²SCAN+rVV10": 6.25, "optB88-vdW": 5.72, "RPBE": 8.67}, "in_rev-vdW-DF2": {"copies_by_their_bonds": {"C to 1 Ru (×2); C to 2 Ru (×3); H to 1 Ru (×2)": 2, "C to 1 Ru": 1, "C to 2 Ru; H to 1 Ru": 1}, "bonds_to_the_slab_Å": {"C–Ru": "2.17 to 2.44", "H–Ru": "1.82 to 1.93"}, "to_the_nearest_other_copy_Å": "3.12 to 3.38", "mean_bader_charge_e": -0.52, "work_function_eV": 3.53, "largest_move_of_a_slab_atom_Å": 0.31, "structure_Å": "C -1.88 4.08 6.10; C -0.92 4.43 5.21; C 0.13 5.45 5.60; C -0.77 3.89 3.87; C -0.99 2.62 3.42; C -0.52 2.19 2.10; C -1.46 1.54 4.37; C 7.34 7.09 6.31; C 6.48 6.64 5.37; C 5.39 5.67 5.75; C 6.51 7.02 3.96; C 6.82 8.22 3.41; C 6.69 8.44 1.92; C 7.10 9.42 4.28; C 3.26 1.93 1.84; C 3.38 3.33 2.20; C 2.57 3.80 3.38; C 4.64 4.02 1.87; C 5.94 3.47 2.20; C 7.17 4.19 1.83; C 6.07 2.50 3.34; C 2.27 9.13 1.82; C 2.21 7.73 2.18; C 3.13 7.28 3.28; C 0.97 6.99 1.89; C -0.34 7.49 2.22; C -1.55 6.71 1.89; C -0.50 8.49 3.35"}}], "denser_layers": "With 5 copies PET-MAD's relaxations left no such layer: two copies came within bonding distance (63 starts); a copy rose out of contact with the slab (1 start). DFT didn't try that count. So the last row is where the search ended, and a real layer may saturate before or after it.", "whether_the_methods_agree_on_further_copies": {"margin_eV": 0.05, "on_each_member's_sign": {"agree": 4, "disagree": 0}, "on_each_pair's_order": {"agree": 5, "disagree": 1}}, "run_times": ["a search for a fragment's layers with the learned potential PET-MAD (154 atoms): 3,387 s on 16 vCPUs (AMD EPYC).", "anneals by molecular dynamics, and relaxations with a learned potential, and not DFT, 4 runs (82 to 136 atoms): 95 to 132 s each on one shared H100.", "relaxations with a learned potential, and not DFT, 4 runs (82 to 136 atoms): 1 to 5 s each on one shared H100.", "rev-vdW-DF2 relaxation of a slab in our DFT code, 19 runs (64 to 136 atoms): 29 to 512 s each on 16 vCPUs (AMD EPYC).", "rev-vdW-DF2 single point on a slab in our DFT code, with a search for lower electronic states, 6 runs (64 to 136 atoms): 17 to 510 s each on 16 vCPUs (AMD EPYC).", "r²SCAN+rVV10 single point on a slab in our DFT code, with a search for lower electronic states, 5 runs (64 to 136 atoms): 195 to 412 s each on 16 vCPUs (AMD EPYC).", "optB88-vdW single point on a slab in our DFT code, with a search for lower electronic states, 5 runs (64 to 136 atoms): 38 to 99 s each on 16 vCPUs (AMD EPYC).", "RPBE single point on a slab in our DFT code, with a search for lower electronic states, 5 runs (64 to 136 atoms): 31 to 80 s each on 16 vCPUs (AMD EPYC)."]}